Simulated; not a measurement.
{"material": "amorphous HfO₂", "defect": "V in place of Hf", "method": "These results are calculated by density functional theory, in the hybrid HSE06 unless a key names another functional. The film is modelled by 6 periodic cells, with no surface, which were chosen from 12 for a low energy and a wide gap. First the learned potential PET-MAD-S 1.6 quenched them from the melt at about 70 K/ps, with springs to keep hot anions from pairing. r²SCAN then aged each by keeping whichever of over 100 local disturbances lowered it, and r²SCAN+rVV10 relaxed it to zero stress. Plain r²SCAN then relaxed its atoms once more. Each site is a random Hf atom of a cell. The film only relaxes about the defect, and isn't melted or annealed with it, so an impurity that was there during growth may be bonded otherwise. Our plane-wave PAW DFT code relaxed each charge at fixed volume and spin, first in r²SCAN (500 eV) from distorted starts and from the neighbouring charges' structures, and then in HSE06 (450 eV) from the best of those, at Γ. Spin–orbit coupling and zero-point motion are left out. Charged cells have Kumagai and Oba's correction, and vertical levels that of Gake et al., both in our own code, with the film's dielectric constants from perturbation theory in r²SCAN, at Γ in one to three of its cells.", "known_error": "In our tests, mostly on vacancies, H and main-group guests in oxides and nitrides, a site's thermodynamic level in HSE06 moved by 0.05 eV in VASP at the same structures (root mean square), by 0.2 in a cell four times as large, and by 0.2 with 60% more starts, which moved a mean of six sites by 0.1. Most hardly moved, and a few by 1 eV or more. Those starts moved HSE06's vertical levels by 0.4 eV, and formation energies in both HSE06 and r²SCAN by 0.2, apart from two sites in Si₃N₄. Where we compared them, HSE06's gaps of such cells lay from about 1.5 eV under measured ones (SiO₂ and AlN) to about 1 over (Nb₂O₅), so whether a level near an edge is in a real film's gap isn't settled.", "check_against_measurements": "In HSE06, eleven vertical levels in amorphous oxides were 0.9 eV from measured absorption, photoemission and detrapping energies (root mean square), which misses our bar of 0.6, though an absorption also has the attraction that these leave out. The error in a change was 1.2 eV, against 2.1 for predicting none. HSE06's thermodynamic levels in two silicate glasses failed against redox potentials in melts: under 80% of pairs were in order, and changes were worse than predicting none. A melt compensates each charge and these cells don't, and the errors follow the defect's charge, by about 1 eV for each unit.", "definitions": "A level is the Fermi level at which two relaxed charges are equal in energy, whatever barrier lies between them. A vertical level keeps the atoms of its first charge, and has no attraction between electron and hole. Each method's edges are its own highest filled and lowest empty levels of the same cell with nothing added. They can be tail states, and they and the film's own traps can lie on the miscoordinated atoms that a fast quench leaves. U is the level at which a charge gains an electron less that at which it loses one. It is given only at sites where every carrier is on or beside the defect, and the spin on the V changes in both steps with no bond between anions made or broken, so its mean needn't be the difference of the mean levels. A carrier counts as spread if under about half of it lies in a sphere of 15 atoms' volume. So small a cell can't hold a shallow, hydrogen-like state. A state with no unpaired electron is spin-restricted. Each method has its own state of each charge, which is the lowest that it found, except that one with a spread carrier has to be 0.7 eV lower to count, and one with a carrier trapped elsewhere 0.5 eV. Charges that weren't tried can be lower, as the film itself can trap further carriers. A bond is any contact within 0.45 Å of the covalent radii's sum that no third atom bridges at over 80°. Formation energies have the Fermi level at the method's own valence edge, and exchange atoms with bcc V and hcp Hf. They leave out what the glass itself gained, where undoing the defect shows a gain. If the V held all the change, its formal valence would be the charge plus 4. An atom's spin or share is that in its Voronoi cell.", "charges_tried": ["+1", "0", "−1", "−2"], "site": "2 of 6", "place_angstrom": [6.88, 1.93, 2.2], "bonds_of_the_Hf_that_was_there_in_r2scan": "O at 2.03, O at 2.04, O at 2.12, O at 2.16, O at 2.25, O at 2.37, O at 2.42 Å", "the_host_cells_atoms_by_number_of_bonds_in_r2scan": {"Hf": {"6": 9, "7": 20, "8": 6, "9": 1}, "O": {"2": 1, "3": 37, "4": 32, "5": 2}}, "structure_before_relaxing_made_from_the_r2scan_host": {"lattice_angstrom": [[10.716, 0.198, -0.135], [0.195, 10.856, 0.181], [-0.131, 0.181, 10.721]], "positions_angstrom": {"Hf1": [1.67, 3.96, 5.41], "Hf2": [6.84, 9.04, 3.73], "Hf3": [1.4, 0.49, 5.13], "Hf4": [10.37, 1.7, 2.47], "Hf5": [6.75, 5.89, 2.44], "Hf6": [5.94, 1.47, 8.75], "Hf7": [9.3, 11.17, 10.78], "Hf8": [10.06, 5.91, 7.61], "Hf9": [9.34, 3.9, 4.69], "Hf10": [2.89, 4.46, 9.14], "Hf11": [5.9, 4.32, 7.35], "Hf12": [5.94, 4.17, 10.67], "Hf13": [2.96, 1.64, 7.52], "Hf14": [10.06, 9.2, 4.92], "Hf15": [5.26, 6.97, 9.06], "Hf16": [3.14, 9.58, 9.57], "Hf17": [7.66, 6.71, 5.67], "Hf18": [6.6, 9.41, 0.5], "Hf19": [2.44, 4.19, 1.81], "Hf20": [4.82, 9.37, 6.46], "Hf21": [9.97, 4.2, 0.06], "Hf22": [1.61, 8.99, 2.24], "Hf23": [10.19, 6.52, 2.88], "Hf24": [7.77, 9.19, 8.01], "Hf25": [0.23, 10.12, 8.13], "Hf26": [4.4, 6.13, 4.87], "Hf27": [4.11, 7.13, 1.28], "Hf28": [2.0, 7.46, 6.84], "Hf29": [1.72, 1.21, 0.14], "Hf30": [8.98, 7.84, 10.76], "Hf31": [9.47, 2.66, 7.6], "Hf32": [4.57, 2.64, 4.63], "Hf33": [1.31, 6.86, 10.36], "Hf34": [4.22, 10.75, 2.73], "Hf35": [7.54, 0.67, 5.51], "O36": [5.91, 6.32, 6.53], "O37": [1.08, 9.46, 6.24], "O38": [8.3, 10.36, 4.19], "O39": [10.89, 7.74, 1.1], "O40": [1.42, 5.94, 8.25], "O41": [3.9, 3.96, 0.49], "O42": [8.36, 4.91, 6.44], "O43": [4.77, 8.72, 10.52], "O44": [1.63, 2.27, 1.87], "O45": [2.92, 12.92, 5.52], "O46": [9.86, 4.17, 8.78], "O47": [5.77, 6.01, 0.48], "O48": [3.08, 4.05, 3.8], "O49": [10.38, 2.18, 0.23], "O50": [2.34, 2.45, 9.4], "O51": [8.77, 2.79, 3.06], "O52": [10.02, 6.48, 9.68], "O53": [5.26, 10.09, 4.49], "O54": [4.22, 5.5, 7.98], "O55": [8.57, 6.46, 1.55], "O56": [6.48, 1.84, 4.32], "O57": [3.57, 8.38, 7.98], "O58": [6.67, 10.97, 7.29], "O59": [7.33, 10.84, 9.79], "O60": [0.13, 5.08, 4.43], "O61": [7.0, 8.8, 5.87], "O62": [0.42, 2.4, 4.34], "O63": [8.83, 2.14, 5.75], "O64": [1.35, 4.74, 10.56], "O65": [10.68, 10.97, 4.02], "O66": [6.36, 8.0, 1.96], "O67": [7.37, 2.75, 7.96], "O68": [8.59, 9.35, 1.06], "O69": [3.64, 8.67, 2.54], "O70": [2.53, 3.62, 7.25], "O71": [4.54, 1.8, 2.78], "O72": [8.55, 0.98, 1.52], "O73": [10.65, 4.05, 6.44], "O74": [2.51, 5.83, 5.66], "O75": [3.22, 0.0, 0.67], "O76": [6.55, 5.36, 8.98], "O77": [4.63, 5.95, 2.85], "O78": [8.79, 7.82, 4.11], "O79": [1.26, 8.44, 8.75], "O80": [4.18, 0.38, 8.78], "O81": [0.54, 10.55, 1.32], "O82": [3.32, 10.74, 6.54], "O83": [2.19, -0.24, 3.37], "O84": [8.21, 5.38, 3.88], "O85": [5.37, 4.34, 5.25], "O86": [2.31, 6.24, 1.68], "O87": [6.34, 3.89, 2.11], "O88": [6.27, 7.04, 4.18], "O89": [4.9, 2.24, 6.76], "O90": [5.87, 8.63, 8.04], "O91": [10.81, 4.87, 1.8], "O92": [6.27, 1.91, 0.17], "O93": [0.72, 1.14, 7.0], "O94": [8.09, 4.01, 0.23], "O95": [6.27, 10.57, 2.16], "O96": [10.72, 7.36, 6.23], "O97": [2.37, 8.43, 0.4], "O98": [3.75, 7.97, 5.53], "O99": [9.25, 10.14, 6.7], "O100": [8.51, 7.34, 7.49], "O101": [0.61, 8.02, 3.7], "O102": [9.55, 9.42, 9.36], "O103": [4.92, 3.32, 8.99], "O104": [7.22, 8.08, 9.89], "O105": [3.35, 6.57, 10.04], "O106": [1.63, 10.9, 9.43], "O107": [9.58, 1.03, 8.72], "V108": [6.88, 1.93, 2.2]}}, "gap_in_hse06_ev": 5.43, "gap_in_r2scan_ev": 4.33, "levels": [{"charges": "+1/0", "above_valence_edge_in_hse06_ev": 1.8, "below_conduction_edge_in_hse06_ev": 3.63, "above_valence_edge_in_r2scan_ev": 1.55}, {"charges": "0/−1", "above_valence_edge_in_hse06_ev": 2.63, "below_conduction_edge_in_hse06_ev": 2.8, "above_valence_edge_in_r2scan_ev": 2.19}, {"charges": "−1/−2", "above_valence_edge_in_hse06_ev": 4.18, "below_conduction_edge_in_hse06_ev": 1.25, "above_valence_edge_in_r2scan_ev": 3.42}], "vertical_levels": [{"from_charge": "+1", "to_charge": "0", "above_valence_edge_in_hse06_ev": 3.23, "below_conduction_edge_in_hse06_ev": 2.2}, {"from_charge": "0", "to_charge": "+1", "above_valence_edge_in_hse06_ev": 0.3, "below_conduction_edge_in_hse06_ev": 5.13}, {"from_charge": "0", "to_charge": "−1", "above_valence_edge_in_hse06_ev": 3.89, "below_conduction_edge_in_hse06_ev": 1.54}, {"from_charge": "−1", "to_charge": "0", "above_valence_edge_in_hse06_ev": 1.38, "below_conduction_edge_in_hse06_ev": 4.05}, {"from_charge": "−1", "to_charge": "−2", "above_valence_edge_in_hse06_ev": 5.48, "below_conduction_edge_in_hse06_ev": -0.04, "notes_on_hse06": ["Here it lies within the conduction band."]}, {"from_charge": "−2", "to_charge": "−1", "above_valence_edge_in_hse06_ev": 2.62, "below_conduction_edge_in_hse06_ev": 2.81}], "u_by_charge_in_hse06_ev": {"0": 0.83, "−1": 1.55}, "states_in_hse06": [{"charge": "+1", "unpaired_electrons": 0, "lowest_of_the_charges_tried_at_fermi_levels": "below 1.80 eV", "formation_energy_in_r2scan_ev": 2.49, "correction_included_in_hse06_ev": -0.1, "bonds_of_the_added_V": "O at 1.63, O at 1.82, O at 1.84, O at 1.87, O at 2.10, O at 2.13 Å", "unpaired_electrons_tried_in_either_method": [0], "starts": {"HSE06": 2, "r²SCAN": 9}, "largest_force_ev_per_angstrom": 0.021, "relaxed_positions_of_atoms_that_moved_over_0.15_angstrom": {"Hf6": [5.99, 1.33, 8.41], "Hf11": [6.1, 4.33, 7.38], "Hf13": [2.65, 1.49, 7.68], "Hf24": [7.82, 9.09, 7.9], "Hf26": [4.26, 6.08, 4.71], "Hf35": [7.26, 0.97, 5.32], "O36": [6.0, 6.4, 6.83], "O38": [8.21, 10.43, 4.31], "O45": [3.04, 12.91, 5.63], "O51": [9.0, 3.07, 2.94], "O53": [5.34, 10.23, 4.6], "O54": [4.37, 5.32, 8.14], "O55": [8.66, 6.25, 1.4], "O56": [6.57, 2.05, 3.73], "O57": [3.6, 8.21, 7.94], "O58": [6.94, 10.9, 7.23], "O59": [7.24, 11.14, 9.99], "O66": [6.53, 7.96, 1.93], "O67": [7.5, 2.71, 8.02], "O71": [4.08, 1.8, 2.9], "O72": [8.48, 1.13, 1.64], "O76": [6.7, 5.28, 9.08], "O85": [5.34, 4.49, 5.31], "O87": [6.43, 4.06, 2.15], "O89": [5.56, 2.1, 6.29], "O90": [5.84, 8.81, 8.09], "O92": [6.14, 1.97, 0.89], "O94": [8.0, 3.55, 0.39], "O95": [6.13, 10.36, 2.17], "O99": [9.34, 9.98, 6.72], "O103": [5.15, 3.11, 8.96], "O106": [1.78, 10.95, 9.27], "V108": [7.24, 2.4, 2.02]}}, {"charge": "0", "unpaired_electrons": 1, "carriers": "on or beside the defect", "lowest_of_the_charges_tried_at_fermi_levels": "above 1.80 eV and below 2.63 eV", "formation_energy_in_r2scan_ev": 4.03, "bonds_of_the_added_V": "O at 1.72, O at 1.78, O at 1.82, O at 1.86 Å", "atoms_with_most_spin": [{"atom": "V108", "spin": 0.96}], "other_minima": [{"uncorrected_energy_over_this_in_hse06_ev": 0.16, "unpaired_electrons": 1}], "unpaired_electrons_tried_in_either_method": [1], "starts": {"HSE06": 2, "r²SCAN": 13}, "largest_force_ev_per_angstrom": 0.047, "relaxed_positions_of_atoms_that_moved_over_0.15_angstrom": {"Hf5": [6.91, 5.91, 2.25], "Hf6": [5.94, 1.39, 8.52], "Hf7": [8.74, 11.7, 10.78], "Hf9": [9.46, 4.04, 4.73], "Hf15": [5.34, 6.86, 9.13], "Hf21": [9.9, 4.36, 0.11], "Hf29": [1.51, 1.16, 0.11], "Hf30": [9.1, 8.1, 10.74], "Hf35": [7.61, 0.8, 5.59], "O36": [5.94, 6.19, 6.46], "O46": [9.67, 4.18, 8.81], "O49": [10.09, 2.32, 0.37], "O51": [8.88, 3.02, 3.06], "O55": [8.63, 6.85, 1.65], "O58": [6.53, 10.85, 7.12], "O59": [7.18, 10.69, 9.59], "O63": [9.01, 2.2, 5.65], "O67": [7.39, 2.54, 7.55], "O68": [8.55, 9.63, 0.91], "O71": [4.28, 1.78, 2.85], "O72": [8.37, 1.08, 1.86], "O75": [2.99, -0.02, 0.72], "O76": [6.61, 5.18, 8.96], "O77": [4.74, 5.85, 2.78], "O81": [0.44, 10.71, 1.41], "O87": [6.34, 3.62, 2.09], "O91": [10.76, 5.02, 1.78], "O92": [7.08, 1.97, -0.38], "O94": [8.02, 4.55, 0.61], "O95": [6.11, 10.43, 2.04], "O102": [9.47, 9.36, 9.16], "O107": [9.65, 1.11, 8.86], "V108": [7.28, 2.28, 2.62]}}, {"charge": "−1", "unpaired_electrons": 2, "carriers": "on or beside the defect", "lowest_of_the_charges_tried_at_fermi_levels": "above 2.63 eV and below 4.18 eV", "formation_energy_in_r2scan_ev": 6.22, "correction_included_in_hse06_ev": 0.23, "bonds_of_the_added_V": "O at 1.86, O at 1.89, O at 1.91, O at 1.94 Å", "atoms_with_most_spin": [{"atom": "V108", "spin": 1.85}], "other_minima": [{"uncorrected_energy_over_this_in_hse06_ev": 0.19, "unpaired_electrons": 2}], "unpaired_electrons_tried_in_either_method": [0, 2], "starts": {"HSE06": 2, "r²SCAN": 18}, "largest_force_ev_per_angstrom": 0.036, "relaxed_positions_of_atoms_that_moved_over_0.15_angstrom": {"Hf5": [6.89, 5.85, 2.28], "Hf6": [5.94, 1.4, 8.54], "Hf7": [8.74, 11.69, 10.81], "Hf9": [9.46, 4.0, 4.7], "Hf15": [5.35, 6.85, 9.13], "Hf21": [9.93, 4.34, 0.1], "Hf29": [1.54, 1.17, 0.12], "Hf30": [9.09, 8.06, 10.74], "O46": [9.69, 4.18, 8.8], "O49": [10.16, 2.3, 0.31], "O51": [8.94, 3.01, 3.04], "O55": [8.62, 6.8, 1.63], "O58": [6.54, 10.86, 7.13], "O59": [7.18, 10.68, 9.59], "O63": [9.01, 2.18, 5.67], "O67": [7.39, 2.56, 7.58], "O68": [8.55, 9.6, 0.9], "O71": [4.34, 1.78, 2.85], "O72": [8.49, 1.06, 1.84], "O75": [3.06, 0.0, 0.7], "O76": [6.61, 5.19, 8.96], "O81": [0.49, 10.68, 1.4], "O91": [10.81, 5.02, 1.77], "O92": [7.07, 1.95, -0.34], "O94": [8.06, 4.52, 0.53], "O95": [6.14, 10.43, 2.05], "O102": [9.47, 9.34, 9.15], "V108": [7.21, 2.24, 2.6]}}, {"charge": "−2", "unpaired_electrons": 3, "carriers": "on or beside the defect", "lowest_of_the_charges_tried_at_fermi_levels": "above 4.18 eV", "formation_energy_in_r2scan_ev": 9.65, "correction_included_in_hse06_ev": 0.67, "bonds_of_the_added_V": "O at 2.11, O at 2.12, O at 2.14, O at 2.22, O at 2.26, O at 2.35 Å", "atoms_with_most_spin": [{"atom": "V108", "spin": 2.69}], "unpaired_electrons_tried_in_either_method": [1, 3], "starts": {"HSE06": 2, "r²SCAN": 16}, "largest_force_ev_per_angstrom": 0.021, "relaxed_positions_of_atoms_that_moved_over_0.15_angstrom": {"Hf5": [6.84, 5.81, 2.35], "Hf6": [5.95, 1.42, 8.56], "Hf7": [8.76, 11.71, 10.89], "Hf29": [1.57, 1.18, 0.14], "Hf30": [9.06, 8.03, 10.76], "O49": [10.21, 2.26, 0.26], "O51": [9.29, 3.29, 2.81], "O55": [8.61, 6.76, 1.67], "O58": [6.59, 10.92, 7.12], "O59": [7.19, 10.7, 9.59], "O62": [0.54, 2.38, 4.43], "O67": [7.39, 2.67, 7.75], "O68": [8.55, 9.59, 0.91], "O72": [8.55, 1.1, 1.88], "O91": [10.92, 5.15, 1.7], "O92": [6.94, 1.87, -0.14], "O94": [8.09, 4.51, 0.4], "O102": [9.48, 9.32, 9.17], "V108": [6.57, 1.77, 2.18]}}]}